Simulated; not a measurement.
{"formula": "BaPtSi", "space_group": "P2_13", "property": "thermal expansion", "method": {"name": "the quasi-harmonic approximation to first order (Grüneisen's relation), by finite displacements in r²SCAN", "program": "The DFT code for the forces and stresses, with our own scripts for the phonons and their sums", "known_error": "In our test of r²SCAN on 24 metals, mostly elements, the mean coefficient near 300 K was typically 10% from the measured one, and nine in ten were within 27%."}, "notes": ["The phonons are frozen waves at one special wavevector, in a supercell of 24 atoms, with the crystal pulled and pushed by up to 0.8%.", "The modes and the stiffness are kept as at 0 K, so above 300 K a real crystal's coefficient usually rises further than these do.", "The full quasi-harmonic approximation, which lets the crystal soften as it swells and here, as a simplification, takes each frequency as a straight line in the strain, is no surer than the first order.", "In our test, a finer set of wavevectors typically moved the Grüneisen parameter of a group of modes by under 0.1, but by up to 0.4, and its mean frequency by up to 6%.", "The listed modes are at the volume of 0 K, and their Grüneisen parameters are for pressure from all sides. A single mode's is less sure than a group's, above all at a low frequency.", "Left out are defects, melting and other changes of phase, and any anharmonicity beyond the modes' shift with strain.", "A mean coefficient is over the directions, and at one temperature unless a range is named. The bulk moduli are Reuss's bound. Those at 0 and 300 K are the static lattice's at those temperatures' volumes, so they have only the softening that comes from swelling. The modes are grouped by frequency, and their Grüneisen parameters are weighted by heat capacity. Those, the thermal pressures and any compliances are at the volume of 0 K with zero-point motion, and the mean coefficient is the thermal pressure over three times the modulus there.", "The values leave out spin–orbit coupling."], "values": {"mean_linear_expansion_at_300_K_1e-6_per_K": 8.6, "mean_linear_expansion_by_temperature_1e-6_per_K": {"100 K": 5.8, "200 K": 7.9, "300 K": 8.6, "400 K": 8.9, "500 K": 9.0, "700 K": 9.2, "1000 K": 9.3, "1300 K": 9.3}, "mean_linear_expansion_from_300_to_1000_K_1e-6_per_K": 9.1, "fully_quasi_harmonic_expansion_at_300_K_1e-6_per_K": 8.9, "mean_gruneisen_parameter_at_300_K": 1.31, "mean_frequency_by_third_of_the_modes_cm-1": {"lowest": 69, "middle": 106, "highest": 304}, "gruneisen_parameter_by_third_of_the_modes": {"lowest": 1.2, "middle": 1.3, "highest": 1.4}, "part_of_mean_expansion_by_third_of_the_modes_1e-6_per_K": {"lowest": 2.8, "middle": 3.0, "highest": 2.8}, "thermal_pressure_at_300_K_MPa_per_K": 2.1, "zero_point_swelling_percent_of_volume": 0.35, "volume_at_300_K_Å3_per_atom": 25.04, "density_at_300_K_g_per_cm3": 7.97, "static_bulk_modulus_GPa": 81, "bulk_modulus_at_0_K_GPa": 80, "bulk_modulus_at_300_K_GPa": 78, "heat_capacity_at_constant_pressure_at_300_K_J_per_K_mol_atoms": 23.7, "specific_heat_at_300_K_J_per_g_K": 0.197, "electrons_part_of_heat_capacity_J_per_K_mol_atoms": 0.2, "calculated_wavevectors": [{"at": "X", "modes_as_cm-1_and_gruneisen_parameter": [[48, 0.7], [48, 0.7], [50, 0.4], [50, 0.4], [76, 1.3], [76, 1.3], [79, 1.4], [79, 1.4], [82, 1.7], [82, 1.7], [83, 1.8], [83, 1.8], [88, 1.4], [88, 1.4], [96, 1.3], [96, 1.3], [100, 1.4], [100, 1.4], [106, 1.1], [106, 1.1], [121, 1.0], [121, 1.0], [126, 1.9], [126, 1.9], [221, 0.69], [221, 0.69], [237, 0.67], [237, 0.67], [331, 1.98], [331, 1.98], [336, 1.88], [336, 1.88], [342, 1.83], [342, 1.83], [356, 1.7], [356, 1.7]]}]}, "structure": {"cell": {"a": 6.677}, "sites": [["Ba", "4a", 0.3634, 0.3634, 0.3634], ["Pt", "4a", 0.0944, 0.0944, 0.0944], ["Si", "4a", 0.6528, 0.6528, 0.6528]], "relaxed_in": "r²SCAN", "starting_structure": "a calculated one from the Materials Project"}, "ground_state": {"method": "r²SCAN", "program": "dft", "energy_above_hull_meV_per_atom": 0, "magnetic_order": "none"}, "notes_on_the_results": {"notes": ["The wavevectors were chosen by the learned potentials PET-OMAD and PET-MAD, which give 7.8 and 9.5 × 10⁻⁶/K for the mean coefficient at 300 K, on structures that the potentials relaxed and DFT didn't. In our tests such a set typically missed a denser one's mean coefficient by 1%, and one time in ten by 4%.", "No mode at these wavevectors has a negative Grüneisen parameter.", "In DFT the crystal has no imaginary mode at the wavevectors that were calculated for these numbers, near the volume that zero-point motion gives it. The electrons are smeared by 0.25 eV, which can hide an instability that comes from states near the Fermi level. The crystal is stable throughout the zone in the learned potentials PET-OMAD, PET-MAD and PET-OMat, on structures that the potentials relaxed and DFT didn't.", "A separate calculation of its harmonic spectrum, by frozen waves, found no imaginary mode at its own wavevectors."]}, "run_times": {"this_property": ["The learned potential PET-OMAD, relaxation, and quasi-harmonic phonons in supercells (12-atom unit cell): 1.8 min on 4 vCPUs (AMD EPYC).", "The learned potential PET-MAD, relaxation, and quasi-harmonic phonons in supercells (12-atom unit cell): 1.9 min on 4 vCPUs (AMD EPYC).", "The learned potential PET-OMat, relaxation, and quasi-harmonic phonons in supercells (12-atom unit cell): 1.7 min on 4 vCPUs (AMD EPYC).", "r²SCAN single point, 12 runs (12 atoms, 250 k-points): 21 to 25 s each on 4 vCPUs (AMD EPYC), summing to 4.6 min.", "r²SCAN single point, 18 runs (24 atoms, 50 k-points): 19 to 32 s each on 16 vCPUs (AMD EPYC), summing to 7.1 min.", "Together these used 2.6 vCPU-hours."]}}